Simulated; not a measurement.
{"formula": "MgV5O12", "space_group": "P1", "property": "electronic permittivity and Born charges", "method": {"name": "HSE06 perturbation theory, with the ions held, on the structure from r²SCAN+U (U = 1 eV on V), in its magnetic order", "program": "dft", "known_error": "In our tests of HSE06 on 15 magnetic insulators, beside four in which it gave no value or didn't finish, the electronic permittivity was typically 6% from the measured one, and no crystal's mean error was much over 10%, except in two compounds of Eu, whose values were 20 and 51% too high."}, "notes": ["The indices and the reflectance, at normal incidence, hold well below the gap and above the vibrations, and the polarisability is by Clausius and Mossotti's relation. A single permittivity is a mean over directions, and the single index and the reflectance follow from the mean electronic permittivity. The principal indices are listed lowest first, and the birefringence is their spread.", "Tensors have x along a and y in the plane of a and b, and a Born tensor is that of the atom at its site's listed position, with a row for each direction of the field. An element's sites are numbered in the structure's order.", "The structure's stability wasn't tested in HSE06.", "The remaining notes are on the crystal's structure and ground state.", "In our tests on oxides, the gap in r²SCAN with a U missed measured ones by 0.5 eV on average, and was about as often too wide as too narrow.", "r²SCAN+U can choose the wrong magnetic order, or give one to a crystal that really has none."], "caution": "Some of these results are doubtful; see the notes after them.", "structure": {"cell": {"a": 5.759, "b": 6.671, "c": 6.746, "alpha": 84.26, "beta": 74.37, "gamma": 75.23}, "sites": [["Mg", "1a", 0.0012, 0.0007, -0.0016], ["V", "1a", 0.4837, 0.8338, 0.1691], ["V", "1a", 0.4937, 0.3066, 0.2852], ["V", "1a", 0.5095, 0.705, 0.692], ["V", "1a", 0.9873, 0.1231, 0.4793], ["V", "1a", 0.9985, 0.5304, 0.8775], ["O", "1a", 0.0074, 0.3041, 0.9968], ["O", "1a", 0.1409, 0.9596, 0.2599], ["O", "1a", 0.2041, 0.2918, 0.4303], ["O", "1a", 0.3023, 0.541, 0.7409], ["O", "1a", 0.4032, 0.8793, 0.8807], ["O", "1a", 0.4739, 0.5433, 0.1648], ["O", "1a", 0.5274, 0.8135, 0.4586], ["O", "1a", 0.6072, 0.1014, 0.1226], ["O", "1a", 0.6912, 0.2736, 0.4476], ["O", "1a", 0.8071, 0.5593, 0.7059], ["O", "1a", 0.8736, 0.7256, 0.0451], ["O", "1a", 0.993, 0.9945, 0.7006]], "relaxed_in": "r²SCAN+U (U = 1 eV on V)", "starting_structure": "a calculated one from the Materials Project"}, "values": {"electronic_permittivity": 4.29, "refractive_index": 2.07, "principal_refractive_indices": [1.998, 2.045, 2.167], "birefringence": 0.168, "reflectance_below_the_gap": 0.122, "electronic_polarisability_Å3_per_formula_unit": 30.1, "electronic_permittivity_tensor": [[4.64, -0.16, -0.01], [-0.16, 4.21, -0.06], [-0.01, -0.06, 4.02]], "born_charges_e": [{"site": "Mg", "mean": 2.62, "tensor": [[2.17, 0.03, 0.12], [-0.15, 2.9, -0.02], [-0.11, 0.17, 2.79]]}, {"site": "V1", "mean": 3.95, "tensor": [[3.31, 0.04, -0.2], [-0.27, 4.98, 0.51], [-0.32, 0.19, 3.56]]}, {"site": "V2", "mean": 4.71, "tensor": [[5.49, 0.06, 0.62], [0.18, 5.28, -1.25], [-0.07, -0.02, 3.36]]}, {"site": "V3", "mean": 4.73, "tensor": [[6.05, 0.2, 0.01], [-0.16, 3.43, 0.07], [0.37, -0.51, 4.71]]}, {"site": "V4", "mean": 4.32, "tensor": [[5.07, -1.05, -0.23], [-0.32, 4.04, 0.06], [0.23, -0.92, 3.85]]}, {"site": "V5", "mean": 4.65, "tensor": [[6.02, -0.48, -0.14], [0.27, 4.0, -0.64], [-0.16, 0.24, 3.93]]}, {"site": "O1", "mean": -1.66, "tensor": [[-0.91, 0.05, -0.03], [-0.33, -2.98, 1.12], [0.15, 0.68, -1.1]]}, {"site": "O2", "mean": -2.05, "tensor": [[-2.06, 0.44, 0.26], [1.12, -2.19, -1.02], [0.15, -0.49, -1.9]]}, {"site": "O3", "mean": -1.96, "tensor": [[-3.53, -0.67, 1.73], [-1.16, -1.18, 0.18], [0.92, 0.07, -1.18]]}, {"site": "O4", "mean": -2.48, "tensor": [[-5.08, -1.59, 1.94], [-1.07, -1.12, 0.3], [1.38, 0.41, -1.25]]}, {"site": "O5", "mean": -1.82, "tensor": [[-1.04, -0.15, -0.33], [0.24, -1.51, -0.9], [-0.38, -1.17, -2.92]]}, {"site": "O6", "mean": -2.32, "tensor": [[-0.83, -0.22, 0.02], [-0.55, -4.89, 1.59], [0.11, 0.8, -1.25]]}, {"site": "O7", "mean": -1.74, "tensor": [[-0.9, 0.06, -0.4], [0.06, -0.93, 0.54], [-0.47, 1.14, -3.41]]}, {"site": "O8", "mean": -2.01, "tensor": [[-1.23, -0.59, -0.12], [-0.56, -3.24, -0.99], [0.38, -0.97, -1.57]]}, {"site": "O9", "mean": -2.64, "tensor": [[-5.2, 1.88, -2.14], [1.46, -1.51, 0.58], [-1.03, 0.19, -1.2]]}, {"site": "O10", "mean": -2.45, "tensor": [[-4.88, 1.66, -1.65], [1.06, -1.13, 0.27], [-1.39, 0.33, -1.33]]}, {"site": "O11", "mean": -1.93, "tensor": [[-1.49, 0.32, 0.46], [0.17, -2.35, -0.94], [0.68, -1.34, -1.95]]}, {"site": "O12", "mean": -1.9, "tensor": [[-0.97, 0.01, 0.09], [0.01, -1.61, 0.53], [-0.44, 1.2, -3.12]]}]}, "ground_state": {"method": "r²SCAN+U", "program": "dft", "energy_above_hull_meV_per_atom": 43, "magnetic_order": "ferromagnetic", "kind_of_order_is_decided_in_this_method": false}, "notes_on_the_results": {"notes": ["Where the gap without exact exchange is narrow or closed, as it is here, HSE06's electronic permittivity can be far off.", "The remaining notes are on the crystal's structure and ground state.", "The magnetic order is undecided, since the lowest states are too close to rank with confidence.", "The gap depends on the order: in r²SCAN+U and on the same k-points, another state, with opposed spins and no net moment, has a gap that is 0.06 eV wider."]}, "run_times": {"this_property": ["HSE06 single point (18 atoms, 36 k-points, spin-polarised): 6.3 min on 16 vCPUs (AMD EPYC).", "HSE06 DFPT permittivity and Born charges with their ground state (18 atoms, 36 k-points, further k-points of its own for the field's response, spin-polarised): 5.7 min on 32 vCPUs (AMD EPYC).", "Together these used 4.7 vCPU-hours."]}}